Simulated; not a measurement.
{"formula": "Ca3Ge2As4", "space_group": "P2_1/c", "property": "point defect", "of": {"defect": "Se on As's site", "site": ["As", "4e", 0.0027, 0.5595, 0.7453]}, "method": {"name": "r²SCAN supercell at one k-point, searched from several starting structures in PBEsol, corrected for its size, and set against HSE06's band edges", "program": "VASP 6.6.1, with our DFT code for the band edges and the permittivity, and pydefect 0.10.1 for the correction"}, "notes": ["Only the nearest neighbours are listed, so longer bonds may be left out."], "caution": "Some of these results are doubtful; see the notes after them.", "structure": {"cell": {"a": 7.311, "b": 17.932, "c": 7.271, "beta": 111.66}, "sites": [["Ca", "4e", 0.2176, 0.1833, 0.0127], ["Ca", "4e", 0.2556, 0.0583, 0.5115], ["Ca", "4e", 0.2627, 0.5616, 0.5022], ["Ge", "4e", 0.2096, 0.6271, 0.0311], ["Ge", "4e", 0.3185, 0.7409, 0.9205], ["As", "4e", 0.0027, 0.5595, 0.7453], ["As", "4e", 0.03, 0.6862, 0.2238], ["As", "4e", 0.4857, 0.1954, 0.7684], ["As", "4e", 0.4946, 0.0659, 0.2526]], "relaxed_in": "r²SCAN", "starting_structure": "a measured one from the Crystallography Open Database"}, "values": {"host_band_gap_eV": 1.22, "stable_charges": [1, -1], "further_charges_may_be_stable": true, "transition_levels": [{"charges": "+1/-1", "above_valence_band_eV": 1.02, "below_conduction_band_eV": 0.2}], "formation_energy_with_fermi_level_at_valence_band_top_eV": {"+1": 0.3, "-1": 2.34}, "formation_energy_with_fermi_level_in_mid_gap_eV": 0.91, "growth_for_these_energies": {"favours_the_defect": "most", "chemical_potentials_from_elements_at_0_K_eV": {"Se": -2.01, "As": -0.12}, "in_equilibrium_with": ["elemental Ge", "solid GeAs from the Materials Project", "solid CaSe from the Materials Project"]}}, "ground_state": {"method": "r²SCAN", "program": "our DFT code", "energy_above_hull_meV_per_atom": 0, "magnetic_order": "none"}, "notes_on_the_results": {"notes": ["Charges from +1 to −1 were calculated, in a supercell of 108 atoms whose images lie 12.1 Å apart. There, at one mean-value k-point, away from Γ, VASP relaxed twelve defect structures with PBEsol, and then, with r²SCAN, the best at each charge that the defect held. A relaxation stops, often at its first step in the second functional, once it is predicted to gain under 4 meV more in the first or 8 meV in the second, and that gain is counted. One that runs out of steps may have up to 50 meV left. The size correction (after Kumagai and Oba) uses a static permittivity of 16.3 to 17.7 by axis. Of three sites it is on the one that is lowest at a charge of +1, by 0.49 and 0.57 eV in PBEsol. Its other charges were started only there, and on another site its levels may differ. Of the four sites that As has, only three were calculated.", "Aligned by the mean electrostatic potential, HSE06's valence-band top lies 0.16 eV below r²SCAN's, and its conduction-band bottom 0.14 eV above r²SCAN's, whose gap is 0.92 eV with the supercell's settings. Unless it is said below, a deep level stays put while those edges move, so its depth changes by that edge's shift.", "The level (+1/−1) takes more than one electron at once, but there the charge 0 lies 0.03 eV higher with its electron self-trapped (and its self-interaction taken out), so near that a negative U isn't shown.", "At a charge of +1, it has 1 Ge at 2.49 Å and 1 Ca at 3.02 Å, where As had 1 Ge at 2.40 Å and 1 Ca at 2.97 Å. At a charge of −1, it has 5 Ca at 2.81 to 3.16 Å and 1 Ge at 2.94 Å, where As had 1 Ge at 2.40 Å and 4 Ca at 2.97 to 3.04 Å, and lies 0.5 Å off the site.", "The following capture's numbers are only for information, and aren't settled, since one of its two states is never stable. At a charge of 0 the defect can capture a hole from the valence-band top, which frees 1.05 eV. The atoms then move, by 4.2 amu^½ Å in mass-weighted distance, and give 0.47 eV to phonons, so the emission peaks at 0.58 eV. Of that relaxation, 0.04 eV is the correction for the cell's size, mostly for the ions' polarisation beyond it. The motion and its forces are only those within the cell. By the forces that set off that motion, the phonons' mean energy is 18 meV, and so the Huang–Rhys factor is 26. That makes the band 0.22 eV wide at half its height in the cold, and 0.37 eV at 300 K. The two states' parabolas cross 0.18 eV up, which is the classical barrier to capture without light. Any error in HSE06's gap passes into these energies. This capture is at the level (+1/0), 1.05 eV above the valence-band top and 0.17 eV below the conduction-band bottom. That isn't among the levels above, since the state at a charge of 0 misses being stable by 0.03 eV where it comes nearest. In that state the electron traps itself. 27% of its orbital is on one Ge, with 17% on one Se and 21% in all on two As nearby. The Ge's 2 bonds to As, of 2.38 to 2.45 Å, lengthen by 0.06 Å, its bond to Ge, of 2.43 Å, lengthens by 0.04 Å, and its bond to Se, of 2.49 Å, lengthens by 0.21 Å.", "With the Fermi level at the valence-band top, the formation energy is 1.35 eV at a charge of 0. By these runs that charge is never stable.", "The remaining notes are on the crystal's structure and ground state.", "At its size, the gap in r²SCAN is typically 20 to 40% too narrow, by our tests, and can be under half the real one."], "on_the_method": {"known_error": "Twenty donors' levels were 0.15 eV from measured ones on average, but the seven deeper than 0.1 eV were 0.4 off and the worst 1.4; formation energies were 0.5 eV off for Schottky and Frenkel pairs, nearly all in halides, and a like calculation of neutral oxygen vacancies was 0.8 eV off."}}, "run_times": {"this_property": ["Our DFT code, r²SCAN single point (36 atoms, 12 k-points): 30 s on 4 vCPUs (AMD EPYC).", "Our DFT code, HSE06 single point with band energies (36 atoms, 10 k-points, bands at 2 k-points): 5.3 min on 32 vCPUs (Intel Xeon).", "Our DFT code, r²SCAN single point with band energies (36 atoms, 24 k-points, bands at 4 k-points): 18 s on 16 vCPUs (AMD EPYC).", "Our DFT code, r²SCAN DFPT Γ-point phonons, permittivity and Born charges with their ground state (36 atoms, 24 k-points, 50-point k-mesh for the density and further k-points of its own for the field's response): 17 min on 16 vCPUs (Intel Xeon).", "pydefect, finite-size charge corrections, 26 runs: 2 to 7 s each on 4 vCPUs, summing to 93 s.", "Its runs, timed or not, include those on the perfect crystal, and any on an element, but not those behind its hull of competing phases."]}}